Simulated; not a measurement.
{"formula": "EuPtCd", "space_group": "Pnma", "property": "magnetic moments under pressure", "method": {"name": "r²SCAN, from cells of slightly less and more volume with the shape and atoms relaxed, at 0 K", "program": "dft", "known_error": "In our tests of r²SCAN on three strongly magnetic metals, the net moment's fall with pressure was within 12% of the measured one in two of them, but three times too small in YFe₂, and in 29 crystals whose d ln m/d ln V was 1 or more, another meta-GGA found no magnetic order in half, and typically differed by a factor of two in the rest."}, "notes": ["The values leave out spin–orbit coupling.", "The remaining notes are on the crystal's structure and ground state.", "r²SCAN puts Eu's filled 4f levels too high, which narrows the gap of a compound of divalent Eu or closes it, and its volume can be 5% too small.", "r²SCAN can choose the wrong magnetic order in a metal."], "caution": "The crystal's structure or ground state is in some doubt; see the notes after the results.", "values": {"log_moment_slope_with_log_volume": 0.04, "hydrostatic_bulk_modulus_GPa": 76.0}, "structure": {"cell": {"a": 7.369, "b": 4.33, "c": 8.67}, "sites": [["Eu", "4c", 0.0384, 0.25, 0.1791], ["Pt", "4c", 0.2561, 0.25, 0.8714], ["Cd", "4c", 0.1382, 0.25, 0.5619]], "relaxed_in": "r²SCAN", "starting_structure": "a calculated one from the Materials Project"}, "ground_state": {"method": "r²SCAN", "program": "dft", "energy_above_hull_meV_per_atom": 0, "magnetic_order": "ferromagnetic", "kind_of_order_is_decided_in_this_method": false}, "notes_on_the_results": {"notes": ["With 2% less and more volume (steps of 0.02 in ln V), and the shape and atoms relaxed, in the same magnetic order, the pressure changes by +1.59 and −1.45 GPa, which is a bulk modulus of 76.0 GPa. Each 1% of volume changes a by 0.39%, b by 0.34% and c by 0.27%.", "The integral of the spin density's size, which is 2.38 μB per atom, changes by −0.07% when squeezed and by +0.07% when stretched, so d ln m/d ln V is 0.04. The net moment changes by −0.004 and +0.004 μB per formula unit.", "The remaining notes are on the crystal's structure and ground state.", "Learned potentials relaxed some other structures of this formula and put them higher, and DFT didn't calculate them, so one may still be lower.", "The magnetic order is undecided, since the lowest states are too close to rank with confidence.", "Spin–orbit coupling takes the ground state's density of states at the Fermi level from 0.58 to 0.85 per eV per atom. So large a change may come from a sharp peak, and is then unreliable."]}, "run_times": {"this_property": ["r²SCAN relaxation in a fixed cell, 6 runs (12 atoms, 320 k-points, spin-polarised): from 36 s (1 step) to 88 s (4 steps) on 16 vCPUs (AMD EPYC), summing to 5.9 min."]}}